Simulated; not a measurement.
{"formula": "Sr3Mg2Cu2As4", "space_group": "P-3m1", "property": "point defect", "of": {"defect": "interstitial H"}, "method": {"name": "HSE06 supercell at one k-point, with the atoms held where r²SCAN left them after a search in PBEsol, and corrected for its size", "program": "VASP 6.6.1, with our DFT code for the band gap and the permittivities, and pydefect 0.10.1 for the correction", "known_error": "Hydrogen's levels were 0.09 eV from measured ones on average in eight semiconductors."}, "notes": ["Charges from +1 to −1 were calculated, in a supercell of 77 atoms whose images lie 11.4 Å apart. There, at one mean-value k-point, away from Γ, VASP relaxed 14 defect structures with PBEsol, and then, with r²SCAN, the best at each charge that the defect held. A relaxation stops, often at its first step in the second functional, once it is predicted to gain under 4 meV more in the first or 8 meV in the second, and that gain is counted. One that runs out of steps may have up to 50 meV left. The size correction (after Kumagai and Oba) uses a static permittivity of 15.8 to 16.1 by axis.", "Only its likeliest places were calculated, so a lower one may have been missed. Only the nearest neighbours are listed, so longer bonds may be left out.", "A shallow level's depth isn't the hybrid's own, since the model takes its mass and permittivity from the study in r²SCAN."], "structure": {"cell": {"a": 4.317, "c": 15.979}, "sites": [["Sr", "1a", 0, 0, 0], ["Sr", "2c", 0, 0, 0.265], ["Mg", "2d", "1/3", "2/3", 0.4405], ["Cu", "2d", "1/3", "2/3", 0.867], ["As", "2d", "1/3", "2/3", 0.1325], ["As", "2d", "1/3", "2/3", 0.6113]], "relaxed_in": "r²SCAN", "starting_structure": "a calculated one from the Alexandria database"}, "values": {"host_band_gap_eV": 1.0, "stable_charges": [0, -1], "transition_levels": [{"charges": "0/-1", "above_valence_band_eV": 0.02, "below_conduction_band_eV": 0.98, "kind": "shallow acceptor"}]}, "ground_state": {"method": "r²SCAN", "program": "our DFT code", "energy_above_hull_meV_per_atom": 7, "magnetic_order": "none"}, "notes_on_the_results": {"notes": ["VASP then ran HSE06 on three of the defect's structures and on the perfect cell, with the atoms held. Those are the states that were stable in r²SCAN or might become so, and the hybrid hasn't tested any other charge. The valence-band top is the perfect cell's highest level, moved by r²SCAN's step from its k-point to the true top, and the gap of 1.0 eV is HSE06's by our DFT code.", "As the Fermi level rises through the gap, the defect's charge goes from 0 to −1. (0/−1) is shallow: no deeper state of its hole was found, and a hydrogen-like model with a calculated band mass of 0.3 free-electron masses binds it by roughly 0.016 eV. No positive state was found to be stable in the gap (though the crossing (+1/−1) lies only 0.13 eV inside the valence band).", "Counting from the valence-band top, the study from r²SCAN's energies, in the same gap, has (0/−1) shallow, about 0.016 eV from the valence-band top by a hydrogen-like model.", "At a charge of −1, it has 1 Cu at 1.62 Å and 3 Sr at 2.41 Å.", "The remaining notes are on the crystal's structure and ground state.", "At its size, the gap in r²SCAN is typically 20 to 40% too narrow, by our tests, and can be under half the real one."]}, "run_times": {"this_property": ["Our DFT code, r²SCAN single point (11 atoms, 54 k-points): 9 s on 4 vCPUs (AMD EPYC).", "Our DFT code, HSE06 single point with band energies, 2 runs (11 atoms, 98 k-points, bands at 1 k-point): 71 to 73 s each on 16 vCPUs (AMD EPYC).", "Our DFT code, r²SCAN single point with band energies (11 atoms, 98 k-points, bands at 4 k-points): 9 s on 4 vCPUs (AMD EPYC).", "Our DFT code, r²SCAN DFPT Γ-point phonons, permittivity and Born charges with their ground state (11 atoms, 98 k-points, 242-point k-mesh for the density and further k-points of its own for the field's response): 2.4 min on 16 vCPUs (AMD EPYC).", "pydefect, finite-size charge corrections, 16 runs: 2 to 3 s each on 4 vCPUs, summing to 41 s.", "Its runs, timed or not, include those on the perfect crystal, and the semilocal search for the defect's structures."]}}